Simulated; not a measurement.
{"formula": "Er6Zn23Ge", "space_group": "Fm-3m", "property": "electric field gradients and quadrupole couplings", "method": {"name": "r²SCAN", "program": "our DFT code", "known_error": "In our tests on 74 crystals, 83 quadrupole couplings of various elements lay typically 10% from the measured ones, and within 25% four times in five, though small ones can be far off."}, "notes": ["The gradients are for atoms at rest. Vzz is the tensor's principal value of largest size. A coupling is the size of eQVzz/h, for the isotope's tabulated quadrupole moment Q (Stone, IAEA, INDC(NDS)-0833, 2021). A site's number counts its element's sites in the structure's order.", "In our tests on five metals of lanthanides with 4f in the core, each relaxed in both codes, our DFT code's and VASP's gradients at atoms other than the lanthanide and Pt differed by up to a quarter, and small ones and their asymmetries by more.", "Any hyperfine field from the 4f moments of Er is left out.", "The remaining notes are on the crystal's structure and ground state.", "Er is calculated as trivalent, with its 4f electrons held in the core, so their moment and levels are left out. Its PAW file is pslibrary's, regenerated with an added f projector that was set by agreement with VASP."], "caution": "Some of these results are doubtful; see the notes after them.", "structure": {"cell": {"a": 12.607}, "sites": [["Er", "24e", 0.2826, 0, 0], ["Zn", "4a", 0, 0, 0], ["Zn", "24d", 0, 0.25, 0.25], ["Zn", "32f", 0.1262, 0.1262, 0.1262], ["Zn", "32f", 0.3301, 0.3301, 0.3301], ["Ge", "4b", 0.5, 0.5, 0.5]], "relaxed_in": "r²SCAN", "starting_structure": "a calculated one from the Materials Project"}, "values": {"sites": {"Er": {"Vzz_1e21_V_per_m2": null}, "Zn1": {"Vzz_1e21_V_per_m2": 0.0}, "Zn2": {"Vzz_1e21_V_per_m2": -3.17, "asymmetry": 0.33, "Vzz_axis": "along ⟨110⟩", "isotope": "67Zn", "quadrupole_coupling_size_MHz": 9.35, "highest_NQR_line_MHz": 2.75}, "Zn3": {"Vzz_1e21_V_per_m2": -0.31, "asymmetry": 0.0, "Vzz_axis": "along ⟨111⟩ (towards a neighbouring Zn)", "isotope": "67Zn", "quadrupole_coupling_size_MHz": 0.926, "highest_NQR_line_MHz": 0.278}, "Zn4": {"Vzz_1e21_V_per_m2": 1.09, "asymmetry": 0.0, "Vzz_axis": "along ⟨111⟩", "isotope": "67Zn", "quadrupole_coupling_size_MHz": 3.22, "highest_NQR_line_MHz": 0.965}, "Ge": {"Vzz_1e21_V_per_m2": 0.0}}}, "ground_state": {"method": "r²SCAN", "program": "our DFT code", "energy_above_hull_meV_per_atom": 3, "magnetic_order_without_4f_moments": "none"}, "notes_on_the_results": {"notes": ["In 10²¹ V/m², Vzz comes out as +1.49 (asymmetry 0.00) at Er. That isn't given as a value, since the 4f electrons are frozen as a round shell, which leaves out their own gradient.", "At Zn4, a coarser mesh of k-points changes the gradient by 10%."]}, "run_times": {"this_property": ["Our DFT code, r²SCAN single point with electric field gradients (30 atoms, 6×6×6 k-mesh): 21 s on 16 vCPUs (AMD EPYC).", "Our DFT code, r²SCAN single point with electric field gradients (30 atoms, 5×5×5 k-mesh): 34 s on 4 vCPUs (AMD EPYC).", "Together these used 7.9 vCPU-minutes."]}}